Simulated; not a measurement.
{"formula": "CoPdPtAu", "space_group": "P4mm", "property": "band gap", "method": {"name": "HSE06, without phonons or spin–orbit coupling", "program": "dft", "known_error": "In our tests HSE06 closed several narrow gaps, of up to 0.3 eV, and an optical one of 0.75 eV. A zero can also be false where the real crystal has a lower symmetry."}, "notes": ["The remaining notes are on the crystal's structure and ground state.", "r²SCAN puts the magnetic metals Cr, Fe and Co too low in energy beside many of their compounds, so one that has been made can seem unstable, most of all where that element is among its competing phases.", "r²SCAN can give a metal moments that are too large, or that the real one lacks, and can choose the wrong order."], "caution": "The crystal's structure or ground state is in some doubt; see the notes after the results.", "structure": {"cell": {"a": 2.789, "c": 7.648}, "sites": [["Co", "1a", 0, 0, 0], ["Pd", "1b", 0.5, 0.5, 0.2235], ["Pt", "1b", 0.5, 0.5, 0.781], ["Au", "1a", 0, 0, 0.4978]], "relaxed_in": "r²SCAN", "starting_structure": "a calculated one from the Alexandria database"}, "values": {"band_gap_eV": 0.0}, "ground_state": {"method": "r²SCAN", "program": "dft", "energy_above_hull_meV_per_atom": 73, "band_gap_eV": 0.0, "band_gap_with_spin_orbit_eV": 0.0, "magnetic_order": "antiferromagnetic", "kind_of_order_is_decided_in_this_method": false}, "notes_on_the_results": {"notes": ["The remaining notes are on the crystal's structure and ground state.", "The magnetic order is undecided, since the lowest states are too close to rank with confidence.", "Against the structure on which the magnetic orders were first compared, the lowest one's relaxation strains the crystal by up to 1.8%."]}, "run_times": {"this_property": ["HSE06 single point with band energies (8 atoms, 162 k-points, bands at 9 k-points, spin-polarised): 42 s on 16 vCPUs (AMD EPYC).", "HSE06 single point (8 atoms, 162 k-points, spin-polarised): 1.8 min on 16 vCPUs (AMD EPYC).", "Together these used 39 vCPU-minutes."]}}